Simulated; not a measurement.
{"title": "The resistivity that dilute Ca adds to Ta", "method": "Plane-wave PAW DFT in our DFT code, at 570 eV with a Fermi–Dirac smearing of 0.1 eV. In a small cell of 64 sites, r²SCAN relaxed each defect from one or more shaken starts with no symmetry, and the lowest end was searched for lower electronic and magnetic states in each functional but LAK, which is run without spin, and only where r²SCAN finds no moment. A moment that gains under 0.01 eV is dropped. That form, and up to two within 0.2 eV of it, were then relaxed with their symmetry held in a large cell of 216 sites at the crystal's own lattice, which chose between them. The resistivity is that of a lone defect in the infinite metal, to all orders in the large cell's self-consistent potential (on 4×4×4 k-points), and is averaged over its equivalent sites and orientations. One at.% is one defect for each 100 of the crystal's atoms. PBEsol, RPBE and LAK take the same structure, scaled to their own volume of the crystal. It's the cold, dilute limit, with no phonons, clusters or Kondo effect, and with no spin–orbit coupling unless that is named.", "our tests": "In our r²SCAN tests on about ten symmetric defects in six good metals, a denser mesh or a smearing of 0.04 eV changed the resistivity by at most 2%, and a cell of half the size by at most 4% (or 5% for one very weak scatterer). On 28 impurities' places, about twice as many fresh starts of the same kinds found nothing lower by more than about 0.01 eV, but other kinds of start often did. The functionals' spread is no bound on the error. Where H, B, C, N, O, F, P, S, Cl or Ar stands for a host atom, it was also searched from farther off that site. That found a lower form or pair at about one site in five, as their records say. Other guests had that search only in a few roomy hosts. About 600 of the searched sites also had a wider search in VASP, which led to a still lower form or pair at about 4% of them, so some of the rest probably have one too.", "lab check": "This method passed its lab check on elemental metals. The main method differed from the measured residual resistivities of 67 solutes and vacancies, in 12 elemental metals, by 30% on average, where our limit for passing is 35%. The 6 vacancies were off by a factor of 1.6 on average (5 too high), and the 12 solutes in cobalt by a factor of 1.6 on average (11 too low). The worst was a magnetic solute, too low by a factor of 4.9 in r²SCAN, but within a quarter in three other functionals. The main method differed from 6 less certain values, among them Ru's only two, by a factor of 2.3 on average. We found no measurement for Rh, Ir or a compound.", "host": {"formula": "Ta", "structure": "bcc", "space group": "Im-3m (229)", "a, b and c in r²SCAN, Å": [3.305, 3.305, 3.305]}, "defects": [{"defect": "Ca on the Ta site", "the added resistivity in the dilute limit, in µΩ·cm per at.%, as a mean over directions": {"r²SCAN": 6.02, "PBEsol": 5.43, "RPBE": 5.94, "LAK": 7.35}, "the methods' range, as % of their mean": 31, "that resistivity from the small cell, in r²SCAN": {"relaxed": 5.72, "with the host's atoms left on their sites": 3.08, "relaxed, with spin–orbit coupling": 5.93}, "the relaxed defect, in r²SCAN": {"nearest atoms' distances from it, Å (and those of their sites in the perfect crystal)": ["8 Ta at 2.99 (2.86)", "6 Ta at 3.34 (3.31)"], "largest move of a host atom, Å": 0.13, "swelling of the crystal at a fixed number of sites, Å³, from the stress": 8.8, "Bader charge, e": 1.11}, "search": {"starts": 1}}], "series": ["The resistivity of Ca in place of an atom in conductors for wiring", "The resistivity of foreign atoms on the Ta site of Ta"], "structures, in r²SCAN": {"crystal": {"primitive vectors, Å": [[-1.6527, 1.6527, 1.6527], [1.6527, -1.6527, 1.6527], [1.6527, 1.6527, -1.6527]], "atoms, Å": ["Ta 0 0 0"], "supercell, in primitive vectors": [[6, 0, 0], [0, 6, 0], [0, 0, 6]]}, "Ca on the Ta site": {"place in the crystal, Å": [0.0, 0.0, 0.0], "nearest atoms, from there": ["Ca 0 0 0", "Ta 1.726 1.726 -1.726", "Ta -1.726 -1.726 1.726", "Ta 1.726 -1.726 1.726", "Ta -1.726 1.726 -1.726", "Ta -1.726 1.726 1.726", "Ta 1.726 1.726 1.726", "Ta 1.726 -1.726 -1.726", "Ta -1.726 -1.726 -1.726", "Ta 3.341 0 0", "Ta -3.341 0 0", "Ta 0 3.341 0", "Ta 0 0 3.341", "Ta 0 -3.341 0", "Ta 0 0 -3.341", "Ta 0 -3.313 3.313", "Ta 0 3.313 -3.313", "Ta -3.313 0 3.313", "Ta 3.313 3.313 0", "Ta 3.313 0 3.313", "Ta -3.313 3.313 0", "Ta 0 3.313 3.313", "Ta 0 -3.313 -3.313", "Ta 3.313 0 -3.313", "Ta 3.313 -3.313 0", "Ta -3.313 0 -3.313", "Ta -3.313 -3.313 0"]}}, "run_times": ["r²SCAN relaxation of the perfect crystal in our DFT code (1 atoms): 8 s on 8 vCPUs (AMD EPYC).", "r²SCAN relaxations from several starts, without symmetry, in our DFT code (64 atoms): 1,991 s on 16 vCPUs (AMD EPYC 9755).", "r²SCAN search for lower electronic states in our DFT code (64 atoms): 2,937 s on 16 vCPUs (Intel Xeon 6975P-C).", "PBEsol stresses of the perfect crystal, for its volume, in our DFT code (1 atoms): 8 s on 8 vCPUs (AMD EPYC).", "PBEsol search for lower electronic states in our DFT code (64 atoms): 474 s on 16 vCPUs (Intel Xeon 6975P-C).", "RPBE stresses of the perfect crystal, for its volume, in our DFT code (1 atoms): 8 s on 8 vCPUs (AMD EPYC).", "RPBE search for lower electronic states in our DFT code, in which at least one calculation stopped for want of memory: 1,302 s on 16 vCPUs (Intel Xeon 6975P-C).", "RPBE search for lower electronic states in our DFT code (64 atoms): 36 s on one H100.", "r²SCAN relaxation in our DFT code (216 atoms): 801 s on 16 vCPUs (Intel Xeon 6975P-C).", "r²SCAN residual resistivity in our DFT code, in which at least one calculation stopped for want of memory: 618 s on 16 vCPUs (Intel Xeon 6975P-C).", "r²SCAN residual resistivity in our DFT code (216 atoms): 38 s on one H100.", "PBEsol residual resistivity in our DFT code, in which at least one calculation stopped for want of memory: 608 s on 16 vCPUs (Intel Xeon).", "PBEsol residual resistivity in our DFT code (216 atoms): 28 s on one H100.", "RPBE residual resistivity in our DFT code, in which at least one calculation stopped for want of memory: 587 s on 16 vCPUs (Intel Xeon 6975P-C).", "RPBE residual resistivity in our DFT code (216 atoms): 30 s on one H100.", "LAK stresses of the perfect crystal, for its volume, in our DFT code (1 atoms): 8 s on 8 vCPUs (AMD EPYC).", "LAK residual resistivity in our DFT code, in which at least one calculation stopped for want of memory: 436 s on 16 vCPUs (AMD EPYC 9755).", "LAK residual resistivity in our DFT code (216 atoms): 40 s on one H100.", "r²SCAN residual resistivity in our DFT code, 2 runs (64 atoms): 161 to 189 s each on 16 vCPUs (AMD EPYC 9755).", "r²SCAN+SOC residual resistivity in our DFT code, in which at least one calculation stopped for want of memory: 769 s on 16 vCPUs (Intel Xeon 6975P-C).", "r²SCAN+SOC residual resistivity in our DFT code (64 atoms): 30 s on one H100.", "r²SCAN single point on the perfect supercell in our DFT code, 2 runs (64 to 216 atoms): 75 to 311 s each on 16 vCPUs (Intel Xeon, Intel Xeon 6975P-C).", "PBEsol single point on the perfect supercell in our DFT code (216 atoms): 241 s on 16 vCPUs (Intel Xeon 6975P-C).", "RPBE single point on the perfect supercell in our DFT code (216 atoms): 141 s on 16 vCPUs (AMD EPYC).", "r²SCAN stresses of the perfect crystal, for its volume, in our DFT code (1 atoms): 9 s on 8 vCPUs (AMD EPYC)."]}